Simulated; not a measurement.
{"title": "Diffusion of Mo through TiB₂, by Ti vacancies", "series": ["Guests in TiB₂, on the Ti site", "Mo in conducting borides, oxides and phosphides, on a metal's site"], "method": "Plane-wave PAW DFT in our DFT code, in a neutral periodic cell of the ideal crystal, of fixed size, at 0 K, with no zero-point energy or spin–orbit coupling. The learned potential PET-OMat-S 1.0 proposed starting structures, and gives none of the values. r²SCAN relaxed them with quicker settings: a 2×2×2 k-mesh, a smearing of 0.2 eV, coarser grids, larger cores for a host's late metals, and plane waves that fade out around 390 eV. r²SCAN's energies are single points at those structures, on a 6×6×5 mesh (interpolated from a coarser one) with that cutoff at 450 eV and a search for lower electronic and magnetic states, and are extrapolated from a smearing of 0.1 eV to none. PBEsol, RPBE and optB86b-vdW gave single points on the coarse mesh, with spin only where r²SCAN has moments and with those structures stretched to each one's own lattice, and take r²SCAN's correction for the mesh. HSE06 did likewise at r²SCAN's lattice, for r²SCAN's lowest form and highest saddle alone, though a hybrid on so coarse a mesh is unreliable in a conductor.", "search": "The potential found 8 forms and tried 39 paths between them. r²SCAN then made 9 relaxations, screened the saddles that could matter by single points, and made 5 climbing-image elastic bands, from bent starts. No saddle's vibrations were calculated. The search allows one vacancy, within 5.5 Å of the guest, and at most one host atom on a wrong site, so it leaves out clusters of vacancies. This is diffusion through the perfect lattice, while in a real film grain boundaries are often much faster.", "definitions": "The migration barrier is the highest saddle of the lowest path found on which the guest can travel without end, over the defect's lowest form. The pair has to travel as a whole, so the vacancy must also get round the guest, or leave it and come back. A binding energy is positive where the two attract. The activation energies are the highest saddle over the lone guest on its site, with and without the cost of making the vacancy, and hold at low temperature while few guests are paired. But where a vacancy costs less than the binding energy, most guests on these sites are paired in equilibrium, so the one with equilibrium vacancies counts from the pair, and equals the migration barrier. Clusters aren't allowed for. A guest that prefers another sort of site has to pay that difference too. A removed host atom goes to a reservoir at either of two limits. Each is where the host meets that pure element (hexagonal close-packed Ti; α-rhombohedral B) or, if that comes first, where the other element's vacancies cost nothing. Each method has its own limits, which are named as in r²SCAN. These are outer bounds, which ignore antisites, the host's other compounds and any that the guest would form. A relaxation volume is by how much the defect would swell the crystal at a fixed shape (which the bulk modulus also assumes), and directions are on the conventional cell's three axes.", "known_errors": "Against measurements, the main method's activation energies with equilibrium vacancies, taken at a pure element's chemical potential or midway between the two and not at these records' narrower limits, were 51% off on average (2.25 eV, and at worst 101% too high, for Mo in MoSi₂) for 10 cases in TiC, ZrC, NbC, NiAl, MoSi₂, TiSi₂, CoSi₂ and TiN, and 9 were too high. That misses our mark for the values. The other functionals erred alike. The cell's size and the search's limits explain a part. The rest, which wasn't tested, is probably that real samples are off stoichiometry, and diffuse by clusters of defects or along boundaries. So diffusion in a real film may be many decades faster. The barrier wasn't checked apart from the other terms. In tests, a final mesh 1.6 times as dense moved 9 barriers by 0.01 eV on average (0.4% of their size, and 0.03 eV at most), and 21 vacancies' formation energies by 0.03 eV on average (1.4% of their size, and 0.13 eV at most). Cells of twice the size moved 14 barriers by 0.09 eV on average (3.0% of their size, and 0.39 eV at most), and 12 vacancies' formation energies by 0.07 eV on average (2.3% of their size, and 0.29 eV at most). VASP in our DFT code's place moved 7 barriers by 0.01 eV on average (0.3% of their size, and 0.02 eV at most), and 4 vacancies' formation energies by 0.01 eV on average (0.3% of their size, and 0.02 eV at most). The search can miss a lower path or form. Of 53 routes that a test searched again, twice as hard and with other potentials, 4 ended with a saddle or a resting form over 0.1 eV lower, and 2 with one that much higher, by up to 23% of the barrier. Binding energies are less sure in proportion. The denser mesh moved 7 of them by 0.03 eV on average (9% of their size, and 0.06 eV at most), and the larger cells moved 10 by 0.04 eV (10%, and 0.14 eV at most).", "host": {"name": "TiB₂", "structure": "AlB₂ type", "space_group": "P6/mmm (191)", "r²SCAN lattice constants, Å": [3.025, 3.025, 3.222], "r²SCAN bulk modulus, GPa": 263, "supercell": "192 sites, at least 12.1 Å from their images", "formation energy, eV per atom": {"r²SCAN": -1.12, "PBEsol": -1.13, "RPBE": -1.04, "optB86b-vdW": -1.1}, "r²SCAN mean Bader charges, e": {"Ti": 1.54, "B": -0.77}, "r²SCAN chemical potentials, in eV from the pure elements'": {"Ti-rich": {"Ti": 0.0, "B": -1.68}, "B-rich": {"Ti": -3.36, "B": 0.0}}}, "values": {"migration barrier, eV": {"r²SCAN": 7.29, "PBEsol": 7.54, "RPBE": 7.01, "optB86b-vdW": 7.19, "HSE06": 7.49}, "vacancy's formation energy, eV": {"against pure Ti": {"r²SCAN": 5.19, "PBEsol": 5.6, "RPBE": 4.92, "optB86b-vdW": 5.27}, "Ti-rich": {"r²SCAN": 5.19, "PBEsol": 5.6, "RPBE": 4.92, "optB86b-vdW": 5.27}, "B-rich": {"r²SCAN": 1.82, "PBEsol": 2.21, "RPBE": 1.81, "optB86b-vdW": 1.98}}, "activation energy with equilibrium vacancies, eV": {"Ti-rich": {"r²SCAN": 11.94, "PBEsol": 12.61, "RPBE": 11.42, "optB86b-vdW": 11.95}, "B-rich": {"r²SCAN": 8.58, "PBEsol": 9.22, "RPBE": 8.32, "optB86b-vdW": 8.66}}, "binding energy of the lowest pair, eV": {"r²SCAN": 0.53, "PBEsol": 0.53, "RPBE": 0.5, "optB86b-vdW": 0.51}, "activation energy at a fixed concentration of vacancies, eV": {"r²SCAN": 6.75, "PBEsol": 7.01, "RPBE": 6.51, "optB86b-vdW": 6.68}, "r²SCAN binding energy of a pair 5.24 Å apart, partly with the quicker settings, eV": 0.16, "the path's highest hop that moves the guest": {"in which": "the guest moves 3.0 Å", "its top over the lowest pair, eV": {"r²SCAN": 7.29, "PBEsol": 7.54, "RPBE": 7.01, "optB86b-vdW": 7.19, "HSE06": 7.49}}, "directions": "That barrier is for travel within the (0 0 1) plane or any equivalent. A vacancy that goes further than 5.5 Å from the guest wasn't tried, and might open more directions at that barrier.", "migration barrier in all three dimensions (an upper bound), eV": {"r²SCAN": 9.7, "PBEsol": 9.86, "RPBE": 9.2, "optB86b-vdW": 9.56}, "agreement": "r²SCAN, PBEsol, RPBE and optB86b-vdW put the migration barrier from 7.01 to 7.54 eV, a spread of 7% of r²SCAN's value."}, "rates": {"about": "Each is log₁₀ of a rate in s⁻¹, as ν exp(−E/kT) with that functional's energy. ν is 6.4 THz, the frequency in a sine-shaped well of the limiting hop's r²SCAN height, length and mass. That leaves out the entropy and the number of equivalent hops, which can add two or more decades, and an error of 0.1 eV is 0.75 decades at 400 °C.", "one pair's passages over the highest saddle": {"100 °C": {"r²SCAN": -85.6, "PBEsol": -89.0, "RPBE": -81.9, "optB86b-vdW": -84.3}, "400 °C": {"r²SCAN": -41.7, "PBEsol": -43.6, "RPBE": -39.7, "optB86b-vdW": -41.0}, "800 °C": {"r²SCAN": -21.4, "PBEsol": -22.6, "RPBE": -20.1, "optB86b-vdW": -21.0}}}, "the lowest form, in r²SCAN": {"form": "The guest is on a site of Ti, 0.01 Å from its centre. Empty site: Ti (3.0 Å from the guest).", "guest's nearest atoms' distances, Å": {"B": [2.37, 2.37, 2.37, 2.37, 2.38, 2.38, 2.39, 2.39, 2.4, 2.4, 2.4, 2.4], "Ti": [3.01, 3.01, 3.02, 3.03, 3.03]}, "guest's Bader charge, e": 1.05, "guest's Bader volume, Å³": 12.2, "guest's moment, μB": 0.0, "relaxation volume, Å³": -2.2, "atoms around the guest (x y z from it, Å)": "B 1.52 0.87 1.59; B 1.52 0.87 -1.59; B 1.52 -0.87 -1.59; B 1.52 -0.87 1.59; B 0.00 1.74 1.63; B 0.00 1.74 -1.63; B 0.00 -1.74 1.63; B 0.00 -1.74 -1.63; B -1.53 -0.88 -1.63; B -1.53 -0.88 1.63; B -1.53 0.88 -1.63; B -1.53 0.88 1.63; Ti 1.51 -2.61 0.00; Ti 1.51 2.61 0.00; Ti -3.02 0.00 0.00; Ti -1.52 2.62 0.00; Ti -1.52 -2.62 0.00; Ti 0.00 0.00 3.21; Ti 0.00 0.00 -3.21"}, "the highest saddle, in r²SCAN": {"on a hop in which": "the guest moves 3.0 Å", "guest's nearest atoms' distances, Å": {"B": [2.05, 2.05, 2.21, 2.21, 2.54, 2.54, 2.55, 2.55], "Ti": [2.42]}, "guest's Bader charge, e": 0.88, "guest's Bader volume, Å³": 14.0, "guest's moment, μB": 0.0, "relaxation volume, Å³": 5.6, "atoms around the guest (x y z from it, Å)": "B 0.01 0.52 1.98; B 0.01 0.52 -1.98; B 0.01 -1.29 1.79; B 0.01 -1.29 -1.79; Ti 0.01 2.42 0.00; B -1.47 1.33 1.59; B -1.47 1.33 -1.59; B 1.48 1.33 1.59; B 1.48 1.33 -1.59; Ti 0.01 -2.94 0.00; B -1.51 -2.09 1.62; B -1.51 -2.10 -1.62; B 1.52 -2.09 1.62; B 1.52 -2.09 -1.62; B -3.01 0.49 1.61; B -3.01 0.49 -1.61; B 3.02 0.49 1.61; B 3.02 0.49 -1.61"}, "path": {"about": "Energies here are r²SCAN's with the quicker settings, over form A, which is the lowest with the final ones. These hops can be repeated without end, and each round advances the guest by 1.51 Å along [0 1 0] on average.", "forms": {"A": {"energy, eV": 0.0, "form": "The guest is on a site of Ti, 0.01 Å from its centre. Empty site: Ti (3.0 Å from the guest)."}}, "hops": [{"from": "A", "to": "A", "in which": "the guest moves 3.0 Å", "top, eV": 7.25}, {"from": "A", "to": "A", "in which": "an atom of Ti moves 2.99 Å", "top, eV": 6.03}]}, "run_times": ["r²SCAN relaxation of the perfect supercell, in our DFT code (192 atoms): 76 s on 16 vCPUs (AMD EPYC).", "r²SCAN single points at the full cutoff, on the fine mesh with a search for lower electronic states, and on the coarse mesh, in our DFT code, 7 runs (191 to 192 atoms): 681 to 1,082 s each on 16 vCPUs (AMD EPYC, Intel Xeon).", "single points in PBEsol, RPBE, optB86b-vdW, in our DFT code, 4 runs (191 to 192 atoms): 126 to 903 s each on 8 vCPUs (AMD EPYC).", "relaxations of a reference crystal or molecule in each functional, in our DFT code, 8 runs (1 to 36 atoms): 5 to 37 s each on 8 vCPUs (AMD EPYC).", "a search for forms and paths with the learned potential PET-OMat-S 1.0, which only proposes structures (191 atoms): 1,333 s on 8 vCPUs (AMD EPYC).", "a stretch of the search for the lowest path, which is many r²SCAN relaxations and elastic bands, in our DFT code, 2 runs (191 atoms): 2,162 to 3,365 s each on 16 vCPUs (AMD EPYC, Intel Xeon).", "single points in HSE06, in our DFT code (191 atoms): 50 s on one H200.", "a search for single sites' forms with the learned potential PET-OMat-S 1.0, which only proposes structures, 2 runs (191 to 192 atoms): 158 to 612 s each on 4 vCPUs (AMD EPYC).", "r²SCAN relaxations of one site, in our DFT code, 2 runs (191 to 192 atoms): 74 to 305 s each on 8 vCPUs (AMD EPYC)."]}